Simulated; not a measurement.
{"formula": "Ni2Si", "space_group": "Pnma", "property": "dilute substitutional solute", "of": {"solute": "Mo"}, "method": {"name": "r²SCAN supercell, relaxed in a fixed cell and corrected for its strain", "program": "dft", "known_error": "In pure non-magnetic metals, plain r²SCAN missed 22 measured heats of solution by 0.13 eV on average and up to 0.5, 32 changes of volume by 0.6 Å³ and up to 3.8, with transition metals' the worst, and 18 bindings with a vacancy by 0.07 eV and up to 0.2, and all three heats at saturation were 0.3 to 0.7 eV too high; no compound was checked."}, "notes": ["One atom of Mo took the place of one of Ni or Si in a supercell of 72 atoms that repeats every 9.3 Å, and the atoms were relaxed in the fixed cell. Each of three unlike sites was calculated.", "No site between the atoms was calculated. Each relaxation kept its starting symmetry, so a lower form with less would have been missed. Zero-point motion and the entropy of vibrations are left out.", "An element's sites are numbered in the order in which the structure lists them."], "structure": {"cell": {"a": 4.935, "b": 3.698, "c": 7.006}, "sites": [["Ni", "4c", 0.042, 0.25, 0.2058], ["Ni", "4c", 0.1707, 0.25, 0.56], ["Si", "4c", 0.2102, 0.25, 0.8857]], "relaxed_in": "r²SCAN", "starting_structure": "a measured one from the Crystallography Open Database"}, "values": {"replaces": "Ni", "site": ["Ni", "4c", 0.042, 0.25, 0.2058], "heat_of_solution_from_its_element_eV": 0.32, "chemical_potential_of_the_replaced_atom_for_that_heat_from_its_element_eV": -0.64, "heat_of_solution_at_saturation_eV": 0.9, "change_of_volume_Å3_per_solute_atom": 7.6}, "ground_state": {"method": "r²SCAN", "program": "dft", "energy_above_hull_meV_per_atom": 0, "magnetic_order": "none"}, "notes_on_the_results": {"notes": ["Its heat of solution on Ni1 is 0.32 eV, counted from bcc Mo (space group Im-3m). That is for the growth of the host that favours the solute most, with a chemical potential, counted from the element at 0 K, of −0.64 eV for Ni, in equilibrium with solid NiSi from the Materials Project. It would be 0.96 eV on Ni2 and 1.58 eV on Si, in the growth that favours each. At saturation the heat on Ni1 is 0.90 eV, with chemical potentials, counted from the elements at 0 K, of −0.16 eV for Mo and −0.21 eV for Ni, in equilibrium with solid MoNiSi from our own calculations. The higher that is, the less dissolves.", "Relaxing moves the nearest atoms: 5 Si by 0.01 to 0.14 Å outwards; 8 Ni by 0.01 to 0.15 Å outwards. By the cell's stress and the host's bulk modulus, each atom of Mo would swell the crystal by 7.6 Å³, or 71% of a mean atom's volume. For the fixed cell's strain, 0.03 eV has been taken off its energy there. For so large a misfit, larger cells changed the heats by up to 0.2 eV in our tests. The Mo has next to no moment."]}, "run_times": {"this_property": ["Choice of a supercell: 2 s on 16 vCPUs (Intel Xeon).", "r²SCAN single point, 9 runs: from 42 s (12 atoms, 1,152 k-points) to 6.9 min (72 atoms, 192 k-points) on 16 vCPUs, summing to 29 min.", "r²SCAN relaxation in a fixed cell, 6 runs (72 atoms, 24 k-points): from 99 s (5 steps) to 2.1 min (6 steps) on 16 vCPUs (AMD EPYC), summing to 11 min.", "Together these used 11 vCPU-hours.", "Its runs, timed or not, include those on the perfect crystal, but not any shared ones behind its elements' energies and its competing phases."]}}